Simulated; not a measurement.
{"what": "the Sn 3d and O 1s XPS lines at a defect", "defect": "Sn in place of Ga", "passivant": "H", "place": "2.6 Å into the amorphous InGa₃Zn₂O₈ from interface 1, amorphous InGa₃Zn₂O₈ under amorphous HfO₂", "stack": "amorphous HfO₂ on amorphous InGa₃Zn₂O₈", "series": ["XPS lines: H beside an impurity on one Ga site of amorphous InGa₃Zn₂O₈ (at Ga12) in a stack of amorphous HfO₂ on amorphous InGa₃Zn₂O₈, by the impurity"], "model": "The clean cell has 260 atoms and is 11.0 × 11.0 Å in the plane. It repeats 14 Å of amorphous InGa₃Zn₂O₈ and 12 Å of amorphous HfO₂, with no vacuum. The periodic stack has 14 Å of amorphous InGa₃Zn₂O₈ and 12 Å of amorphous HfO₂, with two abrupt interfaces and no hydrogen. Both glasses were melted and quenched together, with walls to keep their cations from mixing, on the learned potential NEP89, and then annealed on the learned potential PET-MAD, while a restraint kept the layers from polarising along the normal. This one was chosen from 8 that r²SCAN relaxed, by their energies, gaps, built-in fields and odd coordinations. It was quenched as InGaZnO₄, and Ga then replaced half of the In, evenly in depth and on the sites with fewer neighbours. r²SCAN aged it by keeping whichever of 601 local disturbances lowered it, and relaxed its atoms and its period at a fixed area. The glass rearranged on that replacement, with atoms moving by up to 2.3 Å, so a site may have other neighbours than in the InGaZnO₄ stack. It is one model of many possible local structures.", "method": "XPS binding energies by ΔSCF in VASP 6.6.1, with plane waves to 420 eV and PAW potentials, in the screened hybrid HSE06, the meta-GGA r²SCAN and the GGA PBEsol, each self-consistent. A binding energy is the total energy with one core electron taken from one atom, less the ground state's, with the atoms held. The valence electrons relax about the hole. The hole is spherical and has no spin, and the other core electrons are frozen, so there are no multiplets, spin–orbit splittings, satellites or widths. The structures were relaxed beforehand in our DFT code's HSE06. The runs have the one k-point (¼, ¼, ¼). The electron leaves the cell, and the hole's periodic images are removed by this study's own solution of Komsa and Pasquarello's model, with the layers' calculated optical permittivities. That leaves a lone hole at its nearest interface, with the thick layer on each side going on for ever, and with any layer of under 8.5 Å between them as it is. No layer has free carriers. The defect has the lowest form that a search found near its site, from starts that were built by rule or proposed by learned potentials. It's named as it was built, and its bonds show what it became. Only a few of the added and near atoms have a hole. Most near ones were picked for a bond to an added atom or for the largest change of their potential in our DFT code, so they aren't typical. Each charge has the spin that a search for lower electronic states found in our DFT code, and keeps it with the hole. Of the charges that stayed at the defect, those given are up to three that HSE06 has lowest as the Fermi level crosses the upper half of the gap of amorphous InGa₃Zn₂O₈, with the one at its top, and the neutral one of a bare O vacancy. None under −4 was tried, and those over +4 only for some impurities and added protons. The defect's own images are removed by that model too, with static permittivities, and its cell is lined up with the clean stack at the far atoms. The PAW files are Ga_d, H, Hf_sv_GW, In_d, O, Sn_d and Zn. VASP's warning from BRMIX comes once, as a charged cell's run starts from neutral atoms' densities, and is harmless there. Where mixing didn't settle, a run went on by direct minimisation, and any error from FEXCP is that first try's.", "known_errors": "Against measurements, this study's HSE06 values (r²SCAN's at metals) were off on average by 0.32 eV (28.4%) in 55 shifts of atoms at interfaces or defects (with the right sign in 50 of the 51 of 0.3 eV or more), 0.33 eV (12.1%) in 16 shifts between layers (with the right sign in 16 of the 16 of 0.3 eV or more) and 0.42 eV (42% of a typical shift of 1 eV) in 38 lines counted from another element's or from a metal's Fermi level. Our marks are 25% with nine right signs in ten for each of the first two groups, and 0.5 eV for the third. By those, the first misses. Without GeO₂'s values, whose miss led us to change Ge's PAW file, the first group was 0.29 eV (26.6%) off, and the first misses. 49 more measured values have no calculated one. A measured peak's assignment to a bonding is itself often inferred, and some were measured on another shell, as Ga's and Ge's 3d. Of the shifts in the first two groups, O's 12 were 0.50 eV (32.1%) off. As a test of the frozen core, HSE06's shifts between gas molecules were set against all-electron ΔSCF in PySCF: Sn 3d was, in one shift, 0.13 eV (4%) too large; O 1s was, on average over 15 shifts, 0.02 eV (1%) off. In r²SCAN, a cell of twice the area moved six shifts in three clean stacks by up to 0.04 eV (4% of a shift of 1 eV), and a 4 × 4 mesh of k-points by up to 0.01. A shift between two layers includes this model's interface dipole. Its error can only be judged from the band offsets, which have the functional's own error too. Over this study's defects the size checks average 0.02, 0.03 and 0.07 eV at charges 0, ±1 and ±2 (about 9, 3 and 6% of the initial-state changes), though far-reaching forms have none. At ±3 and ±4, where few have one, the correction for the defect's images averages 0.4 eV (25%). No higher charge has one, so those are the least sure. ", "notes": ["With the defect in charge +2, O218 lies 1.5 Å from its own site in the clean stack; 25 bonds beyond the defect's own atoms have formed or broken, so the changes include a rearrangement of the stack."], "conventions": "A shift is positive where the binding energy is higher, and counts from a layer's mean line in the clean stack: O 1s from that of the amorphous InGa₃Zn₂O₈ and O 1s from that of the amorphous HfO₂. A mean line is that of the layer's regular inner atoms, with their mean initial state and the mean screening of up to three of them. A shift's initial-state part is that of the core's Kohn–Sham level in the ground state, and its final-state part is the rest, which comes from how the hole is screened. Where both layers have an element, each atom's shift counts from the layer in which it lies. No shift between the two layers is given, since this model's interface dipole is probably far from a real stack's. Each binding energy is calculated as a difference from the same line in a gas, and put on an absolute scale by the measured Sn 3d₅/₂ at 492.74 eV in SnH₄ (as given in Avanzino and Jolly, Lawrence Berkeley Laboratory report LBL-3932, 1975, on an old scale that is probably about 0.2 eV low) and O 1s at 539.9 eV in H₂O (as given in Huang, J. Chem. Theory Comput., 20, 7990, 2024). A shift uses no measured value. The valence edge of amorphous InGa₃Zn₂O₈ is its bulk's, at the layer's middle in the clean stack, in each functional's own bands, and a crystal's includes spin–orbit coupling. Its distance from this cell's last filled level is our DFT code's, with r²SCAN's for PBEsol. A measurement from the Fermi level is higher by that level's height over the edge. An IAO charge is an atom's charge in our DFT code's intrinsic atomic orbitals, in HSE06, without the hole. Atoms keep their numbers in the clean stack. A depth counts from the plane that divides two layers, which an interface's own atoms can lie on either side of. Interface 1 is amorphous InGa₃Zn₂O₈ under amorphous HfO₂. Interface 2 is amorphous InGa₃Zn₂O₈ over amorphous HfO₂. Added atoms follow the last. A change is an atom's binding energy with the defect, less its own in the clean stack. Places in Å count from the defect's centre, with z across the layers. In the model of the images the defect is three Gaussian charges of either sign, at that centre and 4 Å above and below it, which add up to its own and are fitted to the far atoms' levels.", "mean_lines_of_the_clean_stack": [{"line": "O 1s", "layer": "amorphous InGa₃Zn₂O₈", "inner_atoms": 45, "of_which_a_hole_counts_in_the_mean": 3, "shift_eV": "the zero", "O 1s binding energy from the valence edge of amorphous InGa₃Zn₂O₈, eV": {"HSE06": 528.02, "r²SCAN": 528.84, "PBEsol": 529.15}, "standard_deviation_of_their_initial_state_shifts_in_PBEsol_eV": 0.37, "slope_of_the_layer's_initial_state_shifts_along_z_in_PBEsol_eV_per_nm": 0.4, "part of the line that is screening by the other layers, in the continuum model, eV": -0.01}, {"line": "O 1s", "layer": "amorphous HfO₂", "inner_atoms": 43, "of_which_a_hole_counts_in_the_mean": 3, "shift_eV": "the zero", "standard_deviation_of_their_initial_state_shifts_in_PBEsol_eV": 0.21, "slope_of_the_layer's_initial_state_shifts_along_z_in_PBEsol_eV_per_nm": 0.06, "part of the line that is screening by the other layers, in the continuum model, eV": 0.01}], "the_same_atoms_in_the_clean_stack": [{"atom": "O218", "place": "3.0 Å into the amorphous InGa₃Zn₂O₈ from interface 1", "bonds_angstrom": {"Ga15": 1.912, "Ga20": 1.922, "Ga5": 1.952}, "bond_angles_degrees": [100, 125, 134], "iao_charge": -0.78, "O 1s shift, eV": {"HSE06": -0.17, "r²SCAN": -0.18, "PBEsol": -0.17}, "parts_of_PBEsol's_shift_eV": {"initial_state": -0.16, "final_state": -0.01}}, {"atom": "O227", "place": "2.5 Å into the amorphous InGa₃Zn₂O₈ from interface 1", "bonds_angstrom": {"Ga12": 1.79, "Ga21": 2.027, "In26": 2.08}, "bond_angles_degrees": [98, 120, 133], "iao_charge": -0.8, "O 1s shift, eV": {"HSE06": -0.48, "r²SCAN": -0.47, "PBEsol": -0.48}, "parts_of_PBEsol's_shift_eV": {"initial_state": -0.53, "final_state": 0.05}}], "with_the_defect": [{"charge": "+2", "net_spin_moment_mu_B": 0, "Fermi levels at which our DFT code's HSE06 has it lowest of the charges that stayed at the defect, in eV over the valence edge of amorphous InGa₃Zn₂O₈ where that layer comes nearest, in a gap of 2.86 eV": [0.0, 2.86], "place": "2.3 Å into the amorphous InGa₃Zn₂O₈ from interface 1", "new_bonds_angstrom": {"Ga2–O218": 1.99, "Zn42–O69": 2.0, "Zn57–O117": 2.04, "Zn60–O213": 1.87, "O64–Hf173": 2.26, "O73–Hf164": 2.64, "O112–Sn261": 2.15, "O113–Sn261": 2.28, "O136–Hf147": 2.67, "O137–Hf174": 2.23, "Hf171–O255": 2.5, "Hf178–O242": 2.12, "O196–Sn261": 2.06, "O212–Sn261": 1.98, "O218–H262": 0.97, "O227–Sn261": 1.92, "O237–Sn261": 2.12}, "broken_bonds_angstrom": {"Ga2–O91": 3.29, "Ga2–O195": 3.1, "Ga5–O249": 2.53, "Ga8–O211": 2.88, "Ga15–O218": 2.97, "Ga20–O218": 3.42, "In23–O114": 3.15, "In39–O181": 2.74, "Zn42–O112": 3.85, "Zn43–O69": 3.13, "Zn57–O237": 2.7, "Zn60–O82": 3.42, "O137–Hf170": 2.89, "Hf161–O213": 3.3, "Hf172–O242": 3.51}, "atoms_with_a_hole": [{"atom": "Sn261", "which": "added", "place": "2.3 Å into the amorphous InGa₃Zn₂O₈ from interface 1", "bonds_angstrom": {"O227": 1.917, "O212": 1.981, "O196": 2.058, "O237": 2.122, "O112": 2.151, "O113": 2.281}, "iao_charge": 1.75, "Sn 3d₅/₂ binding energy from the valence edge of amorphous InGa₃Zn₂O₈, eV": {"HSE06": 484.51, "r²SCAN": 485.09, "PBEsol": 485.24}}, {"atom": "O218", "which": "bonded to the added H", "place": "3.1 Å into the amorphous InGa₃Zn₂O₈ from interface 1", "bonds_angstrom": {"H262": 0.97, "Ga5": 1.828, "Ga2": 1.989}, "bond_angles_degrees": [109, 110, 112], "iao_charge": -0.71, "O 1s shift, eV": {"HSE06": 1.61, "r²SCAN": 1.61, "PBEsol": 1.48}, "parts_of_PBEsol's_shift_eV": {"initial_state": 0.66, "final_state": 0.82}, "change_eV": {"HSE06": 1.79, "r²SCAN": 1.78, "PBEsol": 1.65}, "parts_of_PBEsol's_change_eV": {"initial_state": 0.82, "final_state": 0.83}}, {"atom": "O227", "which": "bonded to the added Sn", "place": "2.3 Å into the amorphous InGa₃Zn₂O₈ from interface 1", "bonds_angstrom": {"Sn261": 1.917, "Ga21": 1.918, "In26": 2.071}, "bond_angles_degrees": [103, 120, 131], "iao_charge": -0.82, "O 1s shift, eV": {"HSE06": 0.22, "r²SCAN": 0.21, "PBEsol": 0.18}, "parts_of_PBEsol's_shift_eV": {"initial_state": 0.12, "final_state": 0.06}, "change_eV": {"HSE06": 0.71, "r²SCAN": 0.68, "PBEsol": 0.66}, "parts_of_PBEsol's_change_eV": {"initial_state": 0.65, "final_state": 0.01}}], "near_atoms_angstrom": {"O212": [-0.28, -1.29, 0.23], "O218": [1.58, 0.29, -0.78], "O237": [-1.36, 0.71, 1.54], "Sn261": [-2.12, -0.57, 0.03], "H262": [2.12, 0.57, -0.03], "Ga2": [1.29, -1.67, -0.7], "O195": [1.35, 0.23, 1.76], "Ga15": [0.21, 1.71, 1.44], "O112": [-1.54, 0.38, -1.82], "O113": [-2.15, -1.88, 1.89], "Ga5": [2.36, 0.81, -2.35], "In23": [-1.12, -3.35, 0.53], "O78": [2.72, -2.35, 0.31], "O196": [-2.77, -2.38, -0.71], "O227": [-3.78, 0.39, 0.0], "O250": [2.78, 2.58, -1.84], "Ga11": [3.93, -1.4, 1.24], "O191": [4.33, 0.18, 0.49], "O76": [3.34, 2.76, 1.12]}, "PBEsol's initial-state changes of the near atoms' lines, with no hole, eV": {"O212 1s": 0.18, "O218 1s": 0.82, "O237 1s": 0.71, "Ga2 2p": 0.03, "O195 1s": 0.24, "Ga15 2p": 0.54, "O112 1s": -0.07, "O113 1s": 0.47, "Ga5 2p": 0.17, "In23 3d": 0.34, "O78 1s": 0.24, "O196 1s": 0.46, "O227 1s": 0.65, "O250 1s": 0.34, "Ga11 2p": 0.16, "O191 1s": 0.16, "O76 1s": 0.6}}], "agreement_of_the_functionals_on_the_changes": {"margin": 0.1, "all methods": {"on_each_atom's_sign": {"agree": 2, "disagree": 0}, "on_each_pair's_order": {"agree": 1, "disagree": 0}}, "r²SCAN against HSE06": {"on_each_atom's_sign": {"agree": 2, "disagree": 0}, "on_each_pair's_order": {"agree": 1, "disagree": 0}, "mean_difference": -0.02, "mean_absolute_difference_as_percent_of_the_mean_size": 1.6, "mean_absolute_difference_in_changes_between_atoms_as_percent_of_their_mean_size": 1.9}, "PBEsol against HSE06": {"on_each_atom's_sign": {"agree": 2, "disagree": 0}, "on_each_pair's_order": {"agree": 1, "disagree": 0}, "mean_difference": -0.095, "mean_absolute_difference_as_percent_of_the_mean_size": 7.6, "mean_absolute_difference_in_changes_between_atoms_as_percent_of_their_mean_size": 8.3}}, "median minutes for one hole on 32 CPUs, with each functional starting from the last one's orbitals": {"PBEsol": 9.9, "r²SCAN": 8.4, "HSE06": 90.3}, "run_times": ["single points of the ground state in VASP, in PBEsol, then r²SCAN, then HSE06, 2 runs (260 to 261 atoms): 6,354 to 9,254 s each on 32 vCPUs (AMD EPYC, Intel Xeon).", "single points with a core hole in VASP, in PBEsol, then r²SCAN, then HSE06, 11 runs (260 to 261 atoms): 5,454 to 9,858 s each on 32 vCPUs (AMD EPYC, Intel Xeon)."]}